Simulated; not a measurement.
{"formula": "HfS2", "space_group": "R-3m", "property": "point defect", "of": {"defect": "Ta on Hf's site"}, "method": {"name": "HSE06 supercell at one k-point, with the atoms held where r²SCAN+rVV10 left them after a search in PBEsol, and corrected for its size", "program": "VASP 6.6.1, with our DFT code for the band gap and the permittivities, and pydefect 0.10.1 for the correction", "known_error": "Twenty donors' levels were 0.13 eV from measured ones on average, but the eight deeper than 0.1 eV were 0.3 off and the worst 1.2."}, "notes": ["Charges from +1 to −1 were calculated, in a supercell of 48 atoms whose images lie 9.6 Å apart. There, at one mean-value k-point, away from Γ, VASP relaxed nine defect structures with PBEsol, and then, with r²SCAN+rVV10, the best at each charge that the defect held. A relaxation stops, often at its first step in the second functional, once it is predicted to gain under 4 meV more in the first or 8 meV in the second, and that gain is counted. One that runs out of steps may have up to 50 meV left. The size correction (after Kumagai and Oba) uses a static permittivity of 5 to 36 by axis.", "VASP then ran HSE06 on four of the defect's structures and on the perfect cell, with the atoms held. Those are the states that were stable in r²SCAN or might become so, and the hybrid hasn't tested any other charge. The valence-band top is the perfect cell's highest level, moved by r²SCAN's step from its k-point to the true top, and the gap of 1.8 eV is HSE06's by our DFT code. These values leave out spin–orbit coupling, which hardly changes the ground state's gap.", "Only the nearest neighbours are listed, so longer bonds may be left out.", "The remaining notes are on the crystal's structure and ground state.", "The gap in r²SCAN+rVV10 is typically 20 to 30% too narrow, by our tests."], "caution": "Some of these results are doubtful; see the notes after them.", "values": {"host_band_gap_eV": 1.82, "stable_charges": [1, 0], "further_charges_may_be_stable": true, "transition_levels": [{"charges": "+1/0", "above_valence_band_eV": 1.32, "below_conduction_band_eV": 0.49}]}, "structure": {"cell": {"a": 3.632, "c": 35.655}, "sites": [["Hf", "6c", 0, 0, 0.0824], ["S", "6c", 0, 0, 0.2106], ["S", "6c", 0, 0, 0.3755]], "relaxed_in": "r²SCAN+rVV10", "starting_structure": "a calculated one from the Alexandria database"}, "ground_state": {"method": "r²SCAN+rVV10", "program": "our DFT code", "energy_above_hull_meV_per_atom": 0, "magnetic_order": "none"}, "notes_on_the_results": {"notes": ["As the Fermi level rises through the gap, the defect's charge goes from +1 to 0. (+1/0) lies 1.32 eV above the valence-band top and 0.49 eV below the conduction-band bottom. No negative state was found to be stable in the gap (but no starting structure put a second electron into the first one's distortion).", "Counting from the valence-band top, the study from r²SCAN+rVV10's energies, in the same gap, has (+1/0) at 1.21 eV. That study's energy at a charge of 0 isn't plain r²SCAN's, whose self-interaction tends to spread a carrier. The trapped electron's energy is taken from its orbital, as calculated in the same structure without that carrier. Not all of that study's levels are settled.", "At a charge of +1, it has 6 S at 2.45 to 2.49 Å, where Hf had 6 S at 2.54 Å. At a charge of 0, with one unpaired electron and 67% of the atoms' spin on one Ta, it has 6 S at 2.45 to 2.51 Å, where Hf had 6 S at 2.54 Å.", "With self-interaction taken out, the study in r²SCAN traps an electron 0.60 eV from the conduction-band bottom, at a charge of 0. Methods can differ by half an eV or more on such a carrier, even on one structure.", "Where Ta has a partly filled d or f shell, its levels are less sure, since its structures and spins are r²SCAN's, and a hybrid too can misplace such a shell. At a charge of −1 the extra electrons spread widely from each of the search's usual starting structures that settled in PBEsol, whose conduction band lies too low. So four distorted starting structures were relaxed again at a k-point where that band lies 0.15 eV higher. None gave a settled structure with those electrons localised in the gap. A DX centre isn't ruled out."]}, "run_times": {"this_property": ["Our DFT code, r²SCAN single point, 2 runs (6 atoms): 6 s (100 k-points) and 9 s (338 k-points) on 4 vCPUs (AMD EPYC).", "Our DFT code, r²SCAN single point with band energies, 4 runs (6 atoms): from 6 s (100 k-points, bands at 39 k-points) to 9 s (100 k-points, bands at 61 k-points) on 4 vCPUs (AMD EPYC), summing to 29 s.", "Our DFT code, HSE06 single point with band energies, 2 runs (6 atoms, 128 k-points): 23 s (bands at 1 k-point) and 40 s (bands at 2 k-points) on 16 vCPUs (AMD EPYC).", "Our DFT code, r²SCAN DFPT Γ-point phonons, permittivity and Born charges with their ground state (6 atoms, 128 k-points, further k-points of its own for the field's response): 25 s on 16 vCPUs (AMD EPYC).", "pydefect, finite-size charge corrections, 16 runs: 2 to 4 s each on 4 vCPUs, summing to 45 s.", "Its runs, timed or not, include those on the perfect crystal, and the semilocal search for the defect's structures."]}}